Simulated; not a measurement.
{"formula": "NaCuNpTe3", "space_group": "Cmcm", "property": "magnetic ordering temperature, exchange couplings and magnons", "method": {"name": "r²SCAN linear response, with a classical Monte Carlo", "program": "The DFT code and UppASD 6.0.2", "known_error": "Our tests had too few crystals with such spins to give its error."}, "notes": ["These values belong to the calculated collinear order, which may well not be the real one, and another order would have others.", "The spins are turned slightly, with all the electrons free to relax, and the energy is mapped on E = −Σ J e·e over pairs of unit vectors, so a positive J favours parallel spins.", "The response is on a k-mesh of 40 points, with 252 empty bands and a smearing of 0.05 eV.", "The Curie–Weiss temperature is much rougher than an ordering temperature, and can have the wrong sign where couplings compete.", "With the same couplings, quantum spins S would have mean-field and Curie–Weiss temperatures (S + 1)/S times as large as these classical ones.", "The remaining notes are on the crystal's structure and ground state.", "A partly filled 5f shell has several states in r²SCAN, and a calculation can end in one that is up to 0.1 eV per atom above the lowest, with another gap and another ranking of the magnetic orders.", "The ground state's moments on neptunium are the spins alone, without the orbital moments that spin–orbit coupling brings. The real moments on neptunium, and their order, may be quite different, or they may vanish.", "With moments on an open 5f shell, the gap in r²SCAN+rVV10 was typically one to two thirds of HSE06's in our tests, both without spin–orbit coupling, which may narrow them.", "r²SCAN+rVV10 can choose the wrong magnetic order, or give one to a crystal that really has none."], "caution": "Some of these results are doubtful; see the notes after them.", "values": {"neel_temperature_K": null}, "structure": {"cell": {"a": 4.266, "b": 14.368, "c": 11.312}, "sites": [["Na", "4c", 0, 0.2418, 0.25], ["Cu", "4c", 0, 0.527, 0.25], ["Np", "4a", 0, 0, 0], ["Te", "4c", 0, 0.9186, 0.25], ["Te", "8f", 0, 0.3597, 0.5709]], "relaxed_in": "r²SCAN+rVV10", "starting_structure": "a calculated one from the Alexandria database"}, "ground_state": {"method": "r²SCAN+rVV10", "program": "dft", "energy_above_hull_meV_per_atom": 26, "magnetic_order": "antiferromagnetic"}, "notes_on_the_results": {"notes": ["Because of the f moments of Np, none of the figures below is given as a value.", "In this calculation it is an insulator. Its spins are Np 3.08 μB, with what they induce around them. Spin–orbit coupling is left out, and the functional describes the f moments of Np badly, so what follows may be far from the truth.", "The chief couplings in meV, each with the first atom's number of such neighbours and how their spins lie: Np–Np +0.25 (2 at 4.27 Å, opposed), +0.88 (1 at 5.66 Å, parallel), +0.32 (1 at 5.66 Å, opposed), +0.45 (4 at 7.08 Å, half opposed), −0.29 (4 at 7.49 Å, half opposed), −3.11 (2 at 8.53 Å, parallel), −0.18 (8 at 9.39 Å, half opposed). They are chosen by strength, number and nearness, and the strongest left out is Np–Np −0.32 (2 at 11.31 Å, opposed).", "All of one atom's couplings add up to: Np −5.38 meV. In such a sum each counts as positive where it favours this order. The model fades them out between 7 and 14 Å, and each sum is of the faded ones, though the chief couplings are given whole. Pairs that the crystal's symmetry relates have different couplings in this order, which no Heisenberg model on a rigid lattice would give. The couplings are therefore averaged, and then add up to: Np −5.77 meV. In the model, parallel spins lie 0.13 meV per spin below this order, with the structure held.", "Cooled in UppASD, the model ends in a spiral or canted state, 6.9 meV per spin below this order. In that state the Np–Np pairs at 5.66 Å that are opposed in this order have a mean cosine of +1.00, and the Np–Np pairs at 8.53 Å that are parallel in this order have a mean cosine of −0.94. That is for the averaged couplings. With those that were calculated, a small turn lowers this order's energy markedly, so a canted state or another order may lie lower.", "In a classical Monte Carlo (UppASD) the cooled state orders at 19 K, against 31 K in mean field. That state isn't the collinear order that was calculated. Couplings from small turns may not hold so far from the calculated order, so they suggest only that turning some spins would lower it. In one direction its order has next to no stiffness, since its layers or chains are hardly coupled or since couplings cancel, and a lone layer or chain of such spins never quite orders. So the Monte Carlo's figure is only an estimate: the temperature at which the order spreads across the finite sample that was simulated, or across one of its layers. Whether and where the real crystal orders would depend on its anisotropy and on quantum fluctuations, which are left out. The Curie–Weiss temperature is −21 K for these classical spins.", "In our tests this response put near neighbours' couplings up to about 4 meV too far in favour of the order that it started from. With couplings as weak as these, that can decide whether the order is stable, and raise its temperature and its magnons' energies and speeds.", "The remaining notes are on the crystal's structure and ground state.", "The ground state's band edges weren't searched for again with spin–orbit coupling, so its gap with that may be too wide."]}, "run_times": {"this_property": ["r²SCAN single point (24 atoms, 32 k-points, spin-polarised, light settings): 4.5 min on 16 vCPUs (Intel Xeon).", "r²SCAN single point with exchange couplings (24 atoms, 40 k-points, spin-polarised): 19 min on 32 vCPUs (Intel Xeon).", "UppASD, classical Heisenberg Monte Carlo temperature scan with the model's ground state (4 spins and 124 couplings per cell, supercells of some thousands of spins): 54 s on 16 vCPUs (AMD EPYC).", "Together these used 12 vCPU-hours."]}}